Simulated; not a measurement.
{"formula": "Tl2RuCl2F4", "space_group": "P-1", "property": "band gap", "method": {"name": "HSE06, without phonons or spin–orbit coupling", "program": "dft", "known_error": "In our one test on a magnet of a 4d or 5d metal HSE06's gap was about 2 eV wider than the measured one, and in 44 magnetic insulators of 3d metals it missed by 0.7 eV on average."}, "notes": ["Whether the gap is direct is judged in the zone of the magnetic cell, which is 4 times as large as the crystal's primitive cell and folds its bands.", "Spin–orbit coupling, which is left out, may change this gap.", "The remaining notes are on the crystal's structure and ground state.", "The crystal's structure is within 0.1 Å of space group C2/m.", "The magnetic orders were compared without spin–orbit coupling, which is strong on Ru, and can change which is lowest.", "r²SCAN can choose the wrong magnetic order, or give one to a crystal that really has none."], "caution": "The crystal's structure or ground state is in some doubt; see the notes after the results.", "values": {"band_gap_eV": 1.77, "gap_type": "indirect, but nearly direct", "least_direct_gap_eV": 1.79, "band_gap_with_spin_orbit_eV": null}, "structure": {"cell": {"a": 6.371, "b": 6.398, "c": 6.6, "alpha": 118.17, "beta": 117.45, "gamma": 91.73}, "sites": [["Tl", "2i", 0.2545, 0.7535, 0.4981], ["Ru", "1a", 0, 0, 0], ["Cl", "2i", 0.2643, 0.2613, 0.9985], ["F", "2i", 0.1131, 0.7331, 0.8467], ["F", "2i", 0.2659, 0.1002, 0.3671]], "relaxed_in": "r²SCAN", "starting_structure": "a calculated one from the Alexandria database"}, "ground_state": {"method": "r²SCAN", "program": "dft", "energy_above_hull_meV_per_atom": 4, "band_gap_eV": 0.5, "band_gap_with_spin_orbit_eV": 0.5, "magnetic_order": "antiferromagnetic"}, "notes_on_the_results": {"notes": ["HSE06 with spin–orbit coupling isn't set up here for magnets. The change that the coupling makes in r²SCAN would leave a gap of 1.77 eV, but what it does to this partly filled shell there needn't hold in HSE06.", "The remaining notes are on the crystal's structure and ground state.", "The crystal's relaxation began in space group I4/mmm with 9 atoms in the primitive cell, and didn't keep that symmetry.", "The ground state's band edges weren't searched for again with spin–orbit coupling, so its gap with that may be too wide."]}, "run_times": {"this_property": ["HSE06 single point with band energies (36 atoms, 12 k-points, bands at 7 k-points, spin-polarised): 2.1 min on 32 vCPUs (AMD EPYC)."]}}